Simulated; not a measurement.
{"formula": "C2H7N4O5PZn", "space_group": "P2_1/c", "property": "electric field gradients and quadrupole couplings", "method": {"name": "r²SCAN+rVV10", "program": "dft", "known_error": "In our tests on 74 crystals, 83 quadrupole couplings of various elements lay typically 10% from the measured ones, and within 25% four times in five, though small ones can be far off."}, "notes": ["The gradients are for atoms at rest. Vzz is the tensor's principal value of largest size. A coupling is the size of eQVzz/h, for the isotope's tabulated quadrupole moment Q (Stone, IAEA, INDC(NDS)-0833, 2021). A site's number counts its element's sites in the structure's order.", "Our tests had no ²H, and no ¹⁴N in a molecule. Where water or a CH₃, NH₃ or NH₄ group turns, a measured coupling is an average, and can be far smaller.", "The remaining notes are on the crystal's structure and ground state.", "The gap in r²SCAN+rVV10 is typically 20 to 30% too narrow, by our tests."], "caution": "Some of these results are doubtful; see the notes after them.", "structure": {"cell": {"a": 13.213, "b": 5.053, "c": 10.508, "beta": 97.06}, "sites": [["Zn", "4e", -0.0008, 0.1853, 0.1429], ["C", "4e", 0.3018, 0.194, 0.868], ["C", "4e", 0.3983, 0.69, 0.4629], ["P", "4e", 0.1268, 0.7008, 0.1189], ["O", "4e", 0.0411, 0.68, 0.6946], ["O", "4e", 0.1079, 0.0968, 0.5993], ["O", "4e", 0.1154, 0.6564, 0.4876], ["O", "4e", 0.2308, 0.7379, 0.6901], ["O", "4e", 0.4649, 0.688, 0.3893], ["N", "4e", 0.2173, 0.1673, 0.369], ["N", "4e", 0.3182, 0.5084, 0.4528], ["N", "4e", 0.3689, 0.2555, 0.7891], ["N", "4e", 0.395, 0.6396, 0.0593], ["H", "4e", 0.1725, 0.1929, 0.4402], ["H", "4e", 0.2088, 0.0042, 0.3105], ["H", "4e", 0.2557, 0.5565, 0.4966], ["H", "4e", 0.337, 0.651, 0.1158], ["H", "4e", 0.3567, 0.0817, 0.2336], ["H", "4e", 0.4332, 0.1465, 0.7914], ["H", "4e", 0.4462, 0.0116, 0.5719]], "relaxed_in": "r²SCAN+rVV10", "starting_structure": "a calculated one from the Materials Project"}, "values": {"sites": {"Zn": {"Vzz_1e21_V_per_m2": 3.75, "asymmetry": 0.51, "isotope": "67Zn", "quadrupole_coupling_size_MHz": 11.1, "highest_NQR_line_MHz": 3.18}, "C1": {"Vzz_1e21_V_per_m2": 2.61, "asymmetry": 0.41}, "C2": {"Vzz_1e21_V_per_m2": 2.51, "asymmetry": 0.72}, "P": {"Vzz_1e21_V_per_m2": -2.97, "asymmetry": 0.99}, "O1": {"Vzz_1e21_V_per_m2": -8.54, "asymmetry": 0.97, "isotope": "17O", "quadrupole_coupling_size_MHz": 5.28, "highest_NQR_line_MHz": 1.41}, "O2": {"Vzz_1e21_V_per_m2": 9.48, "asymmetry": 0.48, "isotope": "17O", "quadrupole_coupling_size_MHz": 5.87, "highest_NQR_line_MHz": 1.69}, "O3": {"Vzz_1e21_V_per_m2": 8.93, "asymmetry": 0.43, "isotope": "17O", "quadrupole_coupling_size_MHz": 5.53, "highest_NQR_line_MHz": 1.61}, "O4": {"Vzz_1e21_V_per_m2": 7.95, "asymmetry": 0.29, "isotope": "17O", "quadrupole_coupling_size_MHz": 4.92, "highest_NQR_line_MHz": 1.45}, "O5": {"Vzz_1e21_V_per_m2": -12.2, "asymmetry": 0.82, "isotope": "17O", "quadrupole_coupling_size_MHz": 7.56, "highest_NQR_line_MHz": 2.06}, "N1": {"Vzz_1e21_V_per_m2": -7.04, "asymmetry": 0.51, "Vzz_axis": "at 85° to the line to its nearest atom, an H", "isotope": "14N", "quadrupole_coupling_size_MHz": 3.48, "highest_NQR_line_MHz": 3.05}, "N2": {"Vzz_1e21_V_per_m2": -8.15, "asymmetry": 0.44, "Vzz_axis": "at 84° to the line to its nearest atom, an H", "isotope": "14N", "quadrupole_coupling_size_MHz": 4.03, "highest_NQR_line_MHz": 3.46}, "N3": {"Vzz_1e21_V_per_m2": -7.99, "asymmetry": 0.35, "Vzz_axis": "at 88° to the line to its nearest atom, an H", "isotope": "14N", "quadrupole_coupling_size_MHz": 3.95, "highest_NQR_line_MHz": 3.31}, "N4": {"Vzz_1e21_V_per_m2": -6.78, "asymmetry": 0.45, "Vzz_axis": "at 89° to the line to its nearest atom, an H", "isotope": "14N", "quadrupole_coupling_size_MHz": 3.35, "highest_NQR_line_MHz": 2.89}, "H1": {"Vzz_1e21_V_per_m2": 3.2, "asymmetry": 0.19, "isotope": "2H", "quadrupole_coupling_size_MHz": 0.221, "highest_NQR_line_MHz": 0.177}, "H2": {"Vzz_1e21_V_per_m2": 2.87, "asymmetry": 0.2, "isotope": "2H", "quadrupole_coupling_size_MHz": 0.198, "highest_NQR_line_MHz": 0.158}, "H3": {"Vzz_1e21_V_per_m2": 3.01, "asymmetry": 0.26, "isotope": "2H", "quadrupole_coupling_size_MHz": 0.208, "highest_NQR_line_MHz": 0.169}, "H4": {"Vzz_1e21_V_per_m2": 2.77, "asymmetry": 0.21, "isotope": "2H", "quadrupole_coupling_size_MHz": 0.192, "highest_NQR_line_MHz": 0.154}, "H5": {"Vzz_1e21_V_per_m2": 3.6, "asymmetry": 0.17, "isotope": "2H", "quadrupole_coupling_size_MHz": 0.249, "highest_NQR_line_MHz": 0.197}, "H6": {"Vzz_1e21_V_per_m2": 3.48, "asymmetry": 0.15, "isotope": "2H", "quadrupole_coupling_size_MHz": 0.24, "highest_NQR_line_MHz": 0.189}, "H7": {"Vzz_1e21_V_per_m2": 3.14, "asymmetry": 0.19, "isotope": "2H", "quadrupole_coupling_size_MHz": 0.217, "highest_NQR_line_MHz": 0.173}}}, "ground_state": {"method": "r²SCAN+rVV10", "program": "dft", "energy_above_hull_meV_per_atom": 14, "magnetic_order": "none"}, "notes_on_the_results": {"notes": ["By Löwdin's projections, N1's p orbital along the axis of Vzz holds 1.63 electrons, and the two across it 1.29 each on average; N2's p orbital along the axis of Vzz holds 1.62 electrons, and the two across it 1.24 each on average; N3's p orbital along the axis of Vzz holds 1.66 electrons, and the two across it 1.29 each on average. These counts move charge from anions to cations, so they compare only between sites with like neighbours, and to about 0.03 electron. In our tests such counts followed large changes of a gradient, but not always those of about 10%.", "Where the asymmetry is near 1, Vzz's sign and axis say little."]}, "run_times": {"this_property": ["r²SCAN+rVV10 single point with electric field gradients (80 atoms, 60 k-points): 32 s on 16 vCPUs (AMD EPYC).", "r²SCAN+rVV10 single point (80 atoms, 60 k-points): 55 s on 16 vCPUs (AMD EPYC).", "Together these used 23 vCPU-minutes."]}}